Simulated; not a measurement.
{"formula": "SrCdP2O7", "space_group": "P2_1/c", "property": "spin–orbit splittings at the band edges", "method": {"name": "r²SCAN with spin–orbit coupling", "program": "dft", "known_error": "In our tests on 11 semiconductors with no atom heavier than tellurium, r²SCAN's split-off energies were typically 5% under the measured ones (in Carrier and Wei, arXiv:cond-mat/0403409), while its gaps are usually too narrow, and its spin splittings have had only one test against measurement (Sakano et al., arXiv:1205.3005)."}, "notes": ["The bands, and so the gap, were made self-consistent with spin–orbit coupling, with no atom moved.", "The crystal has an inversion, which with time reversal keeps every level twofold, so no band's spins are split.", "The remaining notes are on the crystal's structure and ground state.", "The gap in r²SCAN is typically 20 to 30% too narrow, by our tests."], "values": {"r²SCAN_gap_without_the_coupling_eV": 4.51, "r²SCAN_gap_with_the_coupling_eV": 4.51, "valence_top_at": "Γ", "conduction_bottom_at": "Γ", "valence_spin_splitting_meV": 0, "valence_spin_splitting_coefficient_α_eV_Å": 0, "conduction_spin_splitting_meV": 0, "conduction_spin_splitting_coefficient_α_eV_Å": 0}, "structure": {"cell": {"a": 5.447, "b": 8.568, "c": 14.009, "beta": 112.87}, "sites": [["Sr", "4e", 0.0115, 0.1723, 0.2293], ["Cd", "4e", 0.2824, 0.6419, 0.5953], ["P", "4e", 0.3236, 0.2149, 0.0251], ["P", "4e", 0.4317, 0.0314, 0.6727], ["O", "4e", 0.1307, 0.208, 0.9126], ["O", "4e", 0.219, 0.1172, 0.0932], ["O", "4e", 0.2281, 0.0564, 0.7205], ["O", "4e", 0.3028, 0.6111, 0.7652], ["O", "4e", 0.3162, 0.1065, 0.5582], ["O", "4e", 0.3899, 0.672, 0.4567], ["O", "4e", 0.4848, 0.6382, 0.1572]], "relaxed_in": "r²SCAN", "starting_structure": "a calculated one from the Materials Project"}, "ground_state": {"method": "r²SCAN", "program": "dft", "energy_above_hull_meV_per_atom": 0, "magnetic_order": "none"}, "notes_on_the_results": {"notes": ["Without the coupling, neither edge is a threefold level that lies clear of the other bands, so no split-off energy is given."]}, "run_times": {"this_property": ["r²SCAN+SOC single point with band energies (44 atoms, 20 k-points, with a search for the band edges over many further k-points): 39 s on 16 vCPUs (AMD EPYC)."]}}